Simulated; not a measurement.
{"material": "amorphous Y₁O₁.₀₉N₀.₂₇ on monolayer WSe₂", "family": "amorphous insulators on monolayer channels", "design": {"channel": "WSe2", "host": "Y", "guest": null, "share": 0.4, "nitrogen": 0.2}, "what": "one periodic stack of partly crystallised Y₁O₁.₀₉N₀.₂₇ and monolayer WSe₂, with two interfaces", "formula": "W12Y50H8N14O58Se24", "method": "A stack is periodic, with one perfect trigonal prismatic sheet of 12 formula units between the two faces of a film of the insulator. The film was melted and quenched alone by the learned potential PET-MAD, with every mass set to 25 u, and four hydrogens on each face, which extra anions balance (two H₂O in an oxide). Restraints kept it within 21 Å, the anions apart, and each hydrogen on an anion near its face. That potential, with D3's dispersion, laid the sheet on the film and set the stack's height. Then r²SCAN+rVV10 relaxed its atoms for up to about eight steps at Γ, and r²SCAN at one other k-point lined up the sheet and the film's middle by the potentials at their atoms. The insulator's edges are medians over 6 cells of the glass alone, which PET-MAD quenched and r²SCAN relaxed. They are from PBE0 with 1/ε∞ of exact exchange, in one snapshot of PET-MAD's zero-point and 300 K vibrations. The sheet is cut from the 2H crystal, as r²SCAN+rVV10 relaxes that. Its edges are the free sheet's in HSE06, each moved as spin–orbit coupling moves r²SCAN's. The code is our DFT code, but for the crystal, the spin–orbit shifts and the glass's ε∞, which are VASP's.", "check_against_measurements": {"summary": "This method failed its check, against 20 barriers for holes by photoemission on MoS₂ and WS₂ of one or more layers. A change of insulator was 1.31 eV off (root mean square), where 0.5 was allowed and predicting no change gives 1.28. The values were 1.0 eV off, and the worst, one each of TiO₂ and ZnO, 2.5 eV. Three changes of channel on silica were 0.95 eV off, against 0.57. Six conduction edges by internal photoemission were from 0.4 eV too low to 1.4 eV too high. These figures are from before hydrogen was tethered to the anions in the melt. The channel's gap, which the barrier for electrons subtracts, is unchecked, as are the density, the permittivity and the bonds.", "properties": {}}, "caveats": ["The barriers rest on the dipoles of the film's faces, which the potential and the assumed amount of hydrogen set, and the standard errors leave that out. The potential feels no long-range field, and nothing keeps a film unpolarised. So a stack's barriers are for the film's middle, between faces whose own can differ by 2 eV. An insulator that is grown on a sheet may meet it quite differently, and its screening of the sheet's gap isn't included.", "A stack has a gap if r²SCAN gives it over 0.3 eV at its one k-point. The others are averaged in, and the mean is unsound if they are the majority.", "By our own rule, a cell is partly crystallised if its cations' strongest Bragg peak is over half a perfect crystal's. Glassy ones have 0.15 to 0.4 of it, and some lie between.", "The hybrid's gaps of these glasses can miss those of real films by about 2 eV either way. Silica's is 9.9 eV against a measured 8.9 (Afanas'ev and Stesmans, 2000).", "The quick quench leaves defects in some films, such as molecules of water, or silicon with under four anions."], "this_stack": {"electron_barrier_ev": 2.45, "hole_barrier_ev": -0.413, "r2scan_gap_at_one_k_point_ev": 0.298}, "mean_of_all_stacks": {"electron_barrier_ev": 2.386, "hole_barrier_ev": -0.349, "percent_with_a_gap": 56.25}, "partly_crystallised": true, "strongest_bragg_peak_of_the_cations": 0.609, "closest_pair_across_without_hydrogen": {"atoms": "Se–O", "angstrom": 3.03}, "hydrogens_on_no_anion": 0, "oxygens_with_two_or_more_hydrogens": 0, "quench_ps": 14.4, "structure_from_learned_potential": {"lattice_angstrom": [[11.424, 0.0, 0.0], [-5.712, 9.894, 0.0], [0.0, 0.0, 25.289]], "sites_fractional": [["W", 0.1503, 0.6573, 0.0696], ["Se", 0.8181, 0.3211, 0.0022], ["Se", 0.8177, 0.3227, 0.1336], ["W", 0.3163, 0.9881, 0.0684], ["Se", 0.9849, 0.6576, 0.0033], ["Se", 0.9826, 0.6543, 0.1351], ["W", 0.1524, 0.1568, 0.0697], ["Se", 0.8147, 0.8216, 0.0059], ["Se", 0.8166, 0.8212, 0.1358], ["W", 0.3155, 0.4876, 0.07], ["Se", 0.9848, 0.1551, 0.0049], ["Se", 0.985, 0.1574, 0.1355], ["W", 0.4813, 0.8226, 0.0702], ["Se", 0.1511, 0.4913, 0.004], ["Se", 0.1498, 0.4898, 0.1357], ["W", 0.4822, 0.3208, 0.0685], ["Se", 0.1493, 0.9891, 0.0033], ["Se", 0.1516, 0.9893, 0.135], ["W", 0.6494, 0.6533, 0.0706], ["Se", 0.3164, 0.3232, 0.0031], ["Se", 0.3184, 0.3228, 0.1358], ["W", 0.8166, 0.9898, 0.0709], ["Se", 0.4832, 0.6548, 0.006], ["Se", 0.4816, 0.6559, 0.1354], ["W", 0.6493, 0.1551, 0.0685], ["Se", 0.317, 0.8213, 0.0026], ["Se", 0.3155, 0.8236, 0.1356], ["W", 0.8186, 0.4889, 0.068], ["Se", 0.4829, 0.1549, 0.0023], ["Se", 0.4821, 0.154, 0.1341], ["W", 0.9844, 0.8221, 0.0699], ["Se", 0.6497, 0.4891, 0.003], ["Se", 0.6511, 0.4839, 0.1334], ["W", 0.985, 0.3234, 0.0691], ["Se", 0.6491, 0.9866, 0.0046], ["Se", 0.6487, 0.9894, 0.1354], ["O", 0.0296, 0.1131, 0.7048], ["O", 0.7327, 0.1601, 0.7389], ["Y", 0.0446, 0.4623, 0.8716], ["O", 0.4745, 0.9868, 0.3398], ["N", 0.4014, 0.7939, 0.2513], ["O", 0.5747, 0.202, 0.8192], ["N", 0.1481, 0.3332, 0.5596], ["Y", 0.3853, 0.7865, 0.8396], ["Y", 0.9581, 0.255, 0.736], ["O", 0.6948, 0.4615, 0.7111], ["Y", 0.5877, 0.5743, 0.5082], ["O", 0.3236, 0.258, 0.4203], ["O", 0.6077, 0.2676, 0.6137], ["O", 0.6997, 0.1515, 0.5349], ["Y", 0.9572, 0.5935, 0.493], ["O", 0.2992, 0.2535, 0.8593], ["Y", 0.6962, 0.138, 0.6233], ["Y", 0.9206, 0.5931, 0.7131], ["O", 0.5463, 0.8575, 0.4311], ["O", 0.7878, 0.7429, 0.7952], ["O", 0.8073, 0.99, 0.2495], ["Y", 0.3547, 0.1166, 0.8301], ["O", 0.6256, 0.9217, 0.605], ["O", 0.7797, 0.0973, 0.3459], ["Y", 0.585, 0.2645, 0.5169], ["O", 0.57, 0.3271, 0.3293], ["O", 0.1941, 0.6956, 0.4617], ["O", 0.4004, 0.8298, 0.5367], ["Y", 0.2743, 0.2673, 0.5067], ["Y", 0.6423, 0.0838, 0.4068], ["Y", 0.3795, 0.1227, 0.6219], ["Y", 0.9766, 0.134, 0.3932], ["O", 0.2166, 0.9817, 0.34], ["Y", 0.3943, 0.8247, 0.6214], ["Y", 0.0028, 0.7797, 0.3563], ["Y", 0.387, 0.4679, 0.403], ["O", 0.9107, 0.2387, 0.641], ["O", 0.5903, 0.9281, 0.8173], ["O", 0.1464, 0.3207, 0.7858], ["Y", 0.024, 0.8018, 0.6095], ["Y", 0.7283, 0.8513, 0.8504], ["Y", 0.5941, 0.9367, 0.7307], ["Y", 0.4163, 0.6269, 0.2793], ["O", 0.4797, 0.3791, 0.5513], ["O", 0.0591, 0.1332, 0.4782], ["O", 0.945, 0.91, 0.8886], ["Y", 0.7013, 0.4848, 0.6151], ["Y", 0.9267, 0.9157, 0.7421], ["O", 0.9264, 0.578, 0.4082], ["Y", 0.0632, 0.1638, 0.6205], ["N", 0.5039, 0.6816, 0.8731], ["O", 0.1608, 0.7123, 0.3392], ["Y", 0.2491, 0.2471, 0.7278], ["O", 0.3929, 0.9895, 0.437], ["O", 0.0149, 0.4668, 0.5333], ["O", 0.0606, 0.2879, 0.3263], ["Y", 0.7188, 0.4158, 0.2712], ["Y", 0.7352, 0.8132, 0.6212], ["O", 0.9505, 0.954, 0.5861], ["O", 0.2263, 0.581, 0.827], ["O", 0.2689, 0.8941, 0.8454], ["O", 0.585, 0.5753, 0.2416], ["O", 0.7398, 0.4945, 0.5198], ["Y", 0.9326, 0.921, 0.4924], ["Y", 0.0551, 0.1525, 0.852], ["O", 0.887, 0.4008, 0.3024], ["Y", 0.8923, 0.211, 0.2751], ["O", 0.2772, 0.6066, 0.6082], ["Y", 0.2441, 0.5736, 0.5189], ["N", 0.2775, 0.2306, 0.6403], ["Y", 0.3548, 0.4453, 0.6148], ["O", 0.3684, 0.7768, 0.744], ["Y", 0.2659, 0.8678, 0.2818], ["Y", 0.05, 0.8194, 0.8369], ["O", 0.0625, 0.785, 0.7526], ["Y", 0.3948, 0.1373, 0.3769], ["O", 0.7141, 0.7977, 0.5227], ["Y", 0.3305, 0.4521, 0.8483], ["O", 0.8204, 0.0725, 0.8946], ["N", 0.5852, 0.5947, 0.6339], ["Y", 0.6867, 0.7938, 0.3966], ["O", 0.1925, 0.3956, 0.6781], ["N", 0.3631, 0.1329, 0.7414], ["Y", 0.2714, 0.9033, 0.505], ["Y", 0.9528, 0.2554, 0.506], ["O", 0.7978, 0.0558, 0.4577], ["Y", 0.0525, 0.4597, 0.6239], ["O", 0.6979, 0.8356, 0.707], ["Y", 0.7302, 0.148, 0.831], ["O", 0.8008, 0.6174, 0.3152], ["O", 0.8762, 0.7657, 0.6747], ["N", 0.6086, 0.7705, 0.3152], ["N", 0.3703, 0.5006, 0.4862], ["Y", 0.0557, 0.4778, 0.3615], ["Y", 0.6236, 0.6129, 0.726], ["Y", 0.6213, 0.9272, 0.5146], ["O", 0.3605, 0.1123, 0.5337], ["O", 0.1366, 0.3512, 0.8961], ["Y", 0.2749, 0.9123, 0.7217], ["N", 0.932, 0.5767, 0.6255], ["O", 0.3021, 0.577, 0.3578], ["O", 0.9605, 0.6099, 0.8735], ["O", 0.1092, 0.0208, 0.8038], ["Y", 0.5854, 0.2359, 0.7322], ["N", 0.6084, 0.5785, 0.4204], ["O", 0.6237, 0.2617, 0.4318], ["O", 0.0056, 0.3369, 0.4286], ["O", 0.6782, 0.1875, 0.2461], ["Y", 0.7713, 0.779, 0.2661], ["Y", 0.3449, 0.788, 0.3949], ["Y", 0.2435, 0.5438, 0.7401], ["O", 0.9121, 0.3289, 0.8171], ["O", 0.8672, 0.0444, 0.7968], ["O", 0.416, 0.4977, 0.7586], ["N", 0.503, 0.0259, 0.6755], ["Y", 0.6034, 0.953, 0.2807], ["N", 0.2363, 0.8894, 0.6321], ["N", 0.9148, 0.8951, 0.4007], ["N", 0.0261, 0.8352, 0.261], ["Y", 0.7065, 0.4697, 0.3916], ["O", 0.0326, 0.4844, 0.7163], ["O", 0.0415, 0.809, 0.5178], ["H", 0.6467, 0.1653, 0.2102], ["H", 0.0664, 0.931, 0.2463], ["H", 0.5684, 0.5449, 0.2054], ["H", 0.9975, 0.7723, 0.2289], ["H", 0.8127, 0.0779, 0.9322], ["H", 0.5082, 0.6645, 0.9128], ["H", 0.8666, 0.5711, 0.883], ["H", 0.9388, 0.9001, 0.9266]]}, "structure_after_r2scan": {"lattice_angstrom": [[11.424, 0.0, 0.0], [-5.712, 9.894, 0.0], [0.0, 0.0, 25.289]], "sites_fractional": [["W", 0.1284, 0.675, 0.0713], ["Se", 0.7943, 0.3375, 0.0038], ["Se", 0.7953, 0.3437, 0.1356], ["W", 0.2942, 0.0048, 0.0711], ["Se", 0.9632, 0.6767, 0.0043], ["Se", 0.9587, 0.6713, 0.1362], ["W", 0.1288, 0.1752, 0.0718], ["Se", 0.7914, 0.8397, 0.0062], ["Se", 0.7922, 0.8368, 0.1379], ["W", 0.2942, 0.5061, 0.0713], ["Se", 0.9621, 0.1733, 0.0064], ["Se", 0.9612, 0.1748, 0.1383], ["W", 0.4574, 0.8375, 0.0725], ["Se", 0.128, 0.5078, 0.005], ["Se", 0.1279, 0.5072, 0.1374], ["W", 0.4594, 0.3384, 0.07], ["Se", 0.1284, 0.0081, 0.0056], ["Se", 0.1277, 0.0067, 0.1372], ["W", 0.6247, 0.6717, 0.071], ["Se", 0.2932, 0.3399, 0.0042], ["Se", 0.2962, 0.3408, 0.1376], ["W", 0.794, 0.0064, 0.0727], ["Se", 0.4584, 0.6732, 0.0056], ["Se", 0.459, 0.6724, 0.1385], ["W", 0.6269, 0.1726, 0.0711], ["Se", 0.2944, 0.8392, 0.0047], ["Se", 0.2933, 0.8392, 0.1391], ["W", 0.7955, 0.5069, 0.0684], ["Se", 0.4601, 0.1714, 0.0046], ["Se", 0.4603, 0.173, 0.1371], ["W", 0.9602, 0.8399, 0.0713], ["Se", 0.6257, 0.5065, 0.0035], ["Se", 0.6295, 0.5038, 0.1342], ["W", 0.9616, 0.3405, 0.0709], ["Se", 0.6252, 0.0039, 0.0064], ["Se", 0.6251, 0.0036, 0.1378], ["O", 0.035, 0.1067, 0.7048], ["O", 0.739, 0.1519, 0.7374], ["Y", 0.0545, 0.4594, 0.8663], ["O", 0.482, 0.985, 0.3398], ["N", 0.4112, 0.8045, 0.2462], ["O", 0.5774, 0.1884, 0.8191], ["N", 0.1578, 0.3327, 0.5588], ["Y", 0.3929, 0.7816, 0.8357], ["Y", 0.9654, 0.2504, 0.7346], ["O", 0.7011, 0.455, 0.7098], ["Y", 0.5939, 0.5696, 0.506], ["O", 0.341, 0.26, 0.42], ["O", 0.6131, 0.2628, 0.6099], ["O", 0.6993, 0.1416, 0.5328], ["Y", 0.9632, 0.5876, 0.4908], ["O", 0.3053, 0.249, 0.8615], ["Y", 0.7004, 0.1342, 0.622], ["Y", 0.927, 0.5903, 0.7111], ["O", 0.5522, 0.8577, 0.4317], ["O", 0.8021, 0.7358, 0.7959], ["O", 0.8137, 0.9836, 0.2479], ["Y", 0.3583, 0.1094, 0.8306], ["O", 0.6298, 0.916, 0.6071], ["O", 0.7909, 0.0943, 0.3463], ["Y", 0.5886, 0.2592, 0.5151], ["O", 0.587, 0.3182, 0.3268], ["O", 0.1965, 0.6892, 0.461], ["O", 0.4029, 0.8216, 0.5364], ["Y", 0.2825, 0.2654, 0.5057], ["Y", 0.654, 0.0812, 0.4079], ["Y", 0.3858, 0.1183, 0.6199], ["Y", 0.9867, 0.1267, 0.3943], ["O", 0.2245, 0.9808, 0.3412], ["Y", 0.3973, 0.8193, 0.6211], ["Y", 0.0071, 0.7733, 0.3554], ["Y", 0.3916, 0.4656, 0.402], ["O", 0.9152, 0.2323, 0.639], ["O", 0.598, 0.9176, 0.813], ["O", 0.1522, 0.3142, 0.787], ["Y", 0.0271, 0.7954, 0.6074], ["Y", 0.7359, 0.8444, 0.8486], ["Y", 0.6, 0.9306, 0.7269], ["Y", 0.4166, 0.6337, 0.2802], ["O", 0.4852, 0.3772, 0.551], ["O", 0.0685, 0.1288, 0.4773], ["O", 0.9463, 0.8976, 0.8897], ["Y", 0.7049, 0.4784, 0.6135], ["Y", 0.935, 0.9103, 0.7419], ["O", 0.9315, 0.5696, 0.4049], ["Y", 0.0713, 0.1614, 0.6204], ["N", 0.5084, 0.6769, 0.8731], ["O", 0.1702, 0.7125, 0.3377], ["Y", 0.2556, 0.2419, 0.7277], ["O", 0.3975, 0.9855, 0.4375], ["O", 0.0193, 0.461, 0.5324], ["O", 0.0784, 0.2781, 0.3283], ["Y", 0.7443, 0.4054, 0.2721], ["Y", 0.7426, 0.8092, 0.6217], ["O", 0.9556, 0.9519, 0.5848], ["O", 0.2364, 0.5759, 0.8226], ["O", 0.2753, 0.8859, 0.8453], ["O", 0.5692, 0.5891, 0.2395], ["O", 0.7441, 0.4878, 0.5161], ["Y", 0.9366, 0.9169, 0.4923], ["Y", 0.0624, 0.1485, 0.8516], ["O", 0.9132, 0.396, 0.3], ["Y", 0.9117, 0.2023, 0.2772], ["O", 0.2832, 0.6011, 0.611], ["Y", 0.2496, 0.5689, 0.5195], ["N", 0.2861, 0.2264, 0.6407], ["Y", 0.3608, 0.4397, 0.6146], ["O", 0.3748, 0.7723, 0.7401], ["Y", 0.2718, 0.8721, 0.2826], ["Y", 0.0546, 0.8112, 0.8359], ["O", 0.072, 0.7803, 0.7521], ["Y", 0.407, 0.1358, 0.3773], ["O", 0.7183, 0.7907, 0.5225], ["Y", 0.3372, 0.4465, 0.8458], ["O", 0.8124, 0.0564, 0.8958], ["N", 0.5918, 0.5908, 0.6344], ["Y", 0.6914, 0.7931, 0.3977], ["O", 0.1895, 0.382, 0.6775], ["N", 0.3676, 0.1288, 0.743], ["Y", 0.275, 0.8985, 0.5055], ["Y", 0.961, 0.2502, 0.5061], ["O", 0.8063, 0.0451, 0.4586], ["Y", 0.0564, 0.4527, 0.6227], ["O", 0.7083, 0.8295, 0.7083], ["Y", 0.734, 0.1365, 0.8292], ["O", 0.8073, 0.6077, 0.3102], ["O", 0.8851, 0.7623, 0.6745], ["N", 0.6102, 0.7739, 0.3162], ["N", 0.3773, 0.5015, 0.4842], ["Y", 0.0677, 0.4768, 0.3636], ["Y", 0.6317, 0.6065, 0.7254], ["Y", 0.6247, 0.9195, 0.5154], ["O", 0.3651, 0.1093, 0.532], ["O", 0.1419, 0.3499, 0.8976], ["Y", 0.2841, 0.9116, 0.7197], ["N", 0.9355, 0.5708, 0.6236], ["O", 0.306, 0.5768, 0.3582], ["O", 0.9757, 0.6066, 0.8789], ["O", 0.1157, 0.0146, 0.8061], ["Y", 0.5887, 0.2275, 0.732], ["N", 0.6129, 0.5755, 0.4179], ["O", 0.6295, 0.2562, 0.4297], ["O", 0.0094, 0.3302, 0.4286], ["O", 0.703, 0.1875, 0.2448], ["Y", 0.7681, 0.7713, 0.2686], ["Y", 0.3506, 0.788, 0.3962], ["Y", 0.2515, 0.5406, 0.736], ["O", 0.9162, 0.3178, 0.8164], ["O", 0.8756, 0.0373, 0.7982], ["O", 0.4209, 0.4912, 0.757], ["N", 0.5053, 0.0251, 0.6753], ["Y", 0.6132, 0.9577, 0.2806], ["N", 0.2396, 0.885, 0.6289], ["N", 0.9185, 0.8868, 0.3993], ["N", 0.0355, 0.841, 0.2617], ["Y", 0.7101, 0.4647, 0.3903], ["O", 0.0381, 0.4796, 0.7158], ["O", 0.0448, 0.8025, 0.5163], ["H", 0.6688, 0.1596, 0.2094], ["H", 0.0722, 0.9399, 0.2518], ["H", 0.5482, 0.5149, 0.2162], ["H", 0.0009, 0.7869, 0.2275], ["H", 0.799, 0.0585, 0.9331], ["H", 0.522, 0.6486, 0.9101], ["H", 0.8811, 0.5687, 0.8871], ["H", 0.9405, 0.8885, 0.9276]]}, "definitions": "The barrier for holes is the channel's valence edge less the insulator's, and that for electrons is the insulator's conduction edge less the channel's. By our own rule, the glass's valence edge passes over one filled level for every 20 anions, which in oxides usually puts it 0.2 to 0.7 eV under the highest, and with nitrogen can put it further. Its conduction edge passes over up to as many empty levels that are spread over fewer than ten atoms.", "run_times": ["r²SCAN and HSE06 on the channel in our DFT code, 2 runs (3 to 12 atoms): 24 to 45 s each on 16 vCPUs (AMD EPYC, Intel Xeon).", "melt, quench and vibrations of the glass with PET-MAD, 6 runs (97 atoms): 2,168 to 2,797 s each on 4 vCPUs (AMD EPYC).", "r²SCAN relaxation of the glass in our DFT code, 6 runs (97 atoms): 116 to 589 s each on 16 vCPUs (AMD EPYC, Intel Xeon).", "levels of the glass in our DFT code, once with HSE06 and twice with dielectric-dependent PBE0, 6 runs (97 atoms): 223 to 347 s each on 16 vCPUs (AMD EPYC).", "melt and quench of the film with PET-MAD, 16 runs (130 atoms): 1,766 to 2,475 s each on 4 vCPUs (AMD EPYC).", "relaxation of the sheet on the film with PET-MAD and D3, 16 runs (166 atoms): 445 to 884 s each on 4 vCPUs (AMD EPYC).", "r²SCAN+rVV10 relaxation of the stack in our DFT code, 16 runs (166 atoms): 114 to 439 s each on 16 vCPUs (AMD EPYC, Intel Xeon)."]}